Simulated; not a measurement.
{"formula": "Na5AgS3", "space_group": "C2/c", "property": "relaxed structure and formation energy", "method": {"name": "r²SCAN", "program": "dft", "known_error": "On compounds other than oxides and halides in our tests, it missed measured formation enthalpies by 0.06 eV per atom and volumes by 1.6% on average. Its competing phases and elements may have used any of our builds. Put on one zero, their energies agreed within 0.13 meV per atom in nine of ten, but about one magnetic run in fifty ended in another state."}, "notes": ["A learned potential took the relaxation's first steps, and DFT finished it. No distortion of lower symmetry was looked for, except any that an order of spins or orbitals brings, so the crystal may be unstable against one.", "The hull is built from a list of measured and predicted phases of these elements, in the same method. Most of those were relaxed by a learned potential and then loosely by DFT, which in a few left the potential's cell as it was.", "In our tests the cohesive energies of 22 transition metals missed by 0.4 eV per atom on average, and a compound carries its elements' errors in proportion.", "A label such as Na1 counts that element's sites, in the structure's order.", "The formation energy is relative to bcc Na, fcc Ag and orthorhombic S₈.", "Our list of phases has no other structure of this formula, so none was compared.", "r²SCAN puts Cu's and Ag's filled d levels too high, so such a compound's gap is typically 0.6 to 1.1 eV too narrow, and can close."], "structure": {"cell": {"a": 14.337, "b": 6.43, "c": 9.122, "beta": 108.54}, "sites": [["Na", "4e", 0, 0.245, 0.25], ["Na", "8f", 0.1646, 0.2494, 0.585], ["Na", "8f", 0.1639, 0.2515, 0.0792], ["Ag", "4e", 0, 0.7377, 0.25], ["S", "4a", 0, 0, 0], ["S", "8f", 0.1641, 0.4959, 0.8319]], "relaxed_in": "r²SCAN", "before_relaxation": {"source": "a calculated one from the Alexandria database", "space_group": "C2/c", "cell": {"a": 14.456, "b": 6.489, "c": 9.186, "beta": 108.52}, "sites": [["Na", "4e", 0, 0.2449, 0.25], ["Na", "8f", 0.1645, 0.2497, 0.5854], ["Na", "8f", 0.1639, 0.2512, 0.0789], ["Ag", "4e", 0, 0.7364, 0.25], ["S", "4a", 0, 0, 0], ["S", "8f", 0.164, 0.4961, 0.832]]}}, "values": {"formation_energy_eV_per_atom": -1.073, "energy_above_hull_meV_per_atom": 36, "cohesive_energy_eV_per_atom": 2.97, "band_gap_eV": 1.99, "gap_is_direct": true, "least_direct_gap_eV": 1.99, "density_g_per_cm3": 2.66, "volume_Å3_per_atom": 22.15, "magnetic_order": "none", "dimensions_of_bonding": 3, "is_polar": false, "nearest_neighbours_Å": {"Ag–S": 2.69, "Na–S": 2.75}, "neighbours": {"Na1": "4 S (2 at 2.77 and 2 at 2.78 Å), 2 Ag at 3.17 and 3.26 Å and 4 Na at 3.21 Å [NaS₄ tetrahedron]", "Na2": "4 S at 2.75 to 2.84 Å and 1 Ag at 3.18 Å [NaS₄ tetrahedron]", "Na3": "4 S (2 at 2.75, 1 at 2.82 and 1 at 2.83 Å) and 1 Ag at 3.17 Å [NaS₄ tetrahedron]", "Ag": "4 S (2 at 2.69 and 2 at 2.84 Å) and 6 Na (3 at 3.17, 2 at 3.18 and 1 at 3.26 Å) [AgS₄ tetrahedron]", "S1": "6 Na (4 at 2.75 and 2 at 2.77 Å) and 2 Ag at 2.84 Å [SNa₆Ag₂ cube]", "S2": "1 Ag at 2.69 Å and 7 Na at 2.75 to 2.84 Å [SAgNa₇ cube]"}, "lowest_mixture_of_other_formulas": [{"formula": "Na3AgS2", "space_group": "Ibam", "share_of_atoms": 0.667, "formation_energy_eV_per_atom": -1.028, "structure_is_from": "the Materials Project"}, {"formula": "Na2S", "space_group": "Fm-3m", "share_of_atoms": 0.333, "formation_energy_eV_per_atom": -1.274, "structure_is_from": "the Materials Project"}], "energy_above_that_mixture_meV_per_atom": 36}, "notes_on_the_results": {"notes": ["Through its 4 S, Na1 shares edges with 4 Na and 2 Ag, and corners with 14 Na (Na–S–Na 108 to 180°) and 2 Ag. Through their 4 S, Na2 and Na3 each share edges with 5 Na and 1 Ag, and corners with 13 Na (Na–S–Na 108 to 180°) and 3 Ag. Through its 4 S, Ag shares edges with 6 Na, and corners with 14 Na and 2 Ag (Ag–S–Ag 180°).", "The relaxed crystal is itself among the listed phases, one from Alexandria.", "No moments survive from a start with parallel spins.", "The band gap is direct, at Γ."]}, "run_times": {"relaxation_and_ground_state": ["The learned potential PET-MAD, first guess at the structure, which DFT may not use (18 atoms): 7 s on 4 vCPUs (AMD EPYC).", "r²SCAN single point (18 atoms, 30 k-points, spin-polarised): 22 s on 4 vCPUs (Intel Xeon).", "r²SCAN single point (18 atoms, 108 k-points): 8 s on 16 vCPUs (Intel Xeon).", "r²SCAN relaxation (18 atoms, 30 k-points, 4 steps): 9 s on 16 vCPUs (Intel Xeon).", "r²SCAN single point with band energies (18 atoms, 30 k-points, bands at 78 k-points): 15 s on 16 vCPUs (Intel Xeon).", "r²SCAN single point with band energies (18 atoms, 30 k-points, bands at 20 k-points): 25 s on 4 vCPUs (Intel Xeon).", "Together these used 12 vCPU-minutes."]}}